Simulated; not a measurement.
{"material": "amorphous Al₀.₆B₀.₄O₀.₃₃N₀.₇₈ on Si", "family": "amorphous insulators on silicon, germanium and other cubic channels", "design": {"channel": "Si", "host": "Al", "guest": "B", "share": 0.4, "nitrogen": 0.7}, "what": "one cell of amorphous Al₀.₆B₀.₄O₀.₃₃N₀.₇₈", "formula": "Al39B26N51O21", "method": "Quenched from the melt with the learned potential PET-MAD, which also gave the vibrations, and relaxed with its cell in r²SCAN (our DFT code). The gap with vibrations is from one snapshot, so its difference from the gap at rest is noisy. A gap is at Γ. It passes over one filled level for every 20 anions, and up to as many empty ones that are spread over fewer than ten atoms. The optical permittivity is from r²SCAN in VASP.", "check_against_measurements": {"summary": "This method failed its check, against internal photoemission from one group on 12 channels and photoemission from seven groups on silicon. Between channels, a change in the insulator's conduction edge over the channel's valence edge was 0.68 eV off (root mean square), where 0.5 was allowed and predicting no change gives 0.70. A change of insulator was 0.69 eV off for electrons, against 0.64, and 0.87 for holes, against 0.92. Without silica, both were about twice as far off as predicting no change. Against internal photoemission, the conduction edges of insulators other than silica lay 0.5 eV too low on silicon, on average, and 0.5 eV too high on germanium. Barriers for holes were 0.7 eV too high on average, and Al₂O₃'s and HfO₂'s on silicon 0.9 to 2.3 eV too high. Nine of the alloy channels weren't compared, SiGe among them. The channel's gap, which the barrier for electrons subtracts, is unchecked, as are the density, the permittivity and the bonds.", "properties": {}}, "caveats": ["By our own rule, a cell is partly crystallised if its cations' strongest Bragg peak is over half a perfect crystal's. Glassy ones have 0.15 to 0.4 of it, and some lie between.", "The hybrid's gaps of these glasses can miss those of real films by about 2 eV either way. Silica's is 9.9 eV against a measured 8.9 (Afanas'ev and Stesmans, 2000)."], "quench_ps": 13.8, "partly_crystallised": false, "density_g_cm3": 2.482, "optical_permittivity_zz": 3.332, "gap_ev": {"r2scan": 3.45, "hse06": 4.318, "dielectric_dependent_pbe0": 5.476, "dielectric_dependent_pbe0_with_vibrations": 5.207}, "cations": {"Al": {"anions_around": 4.256, "median_bond_angstrom": 1.877}, "B": {"anions_around": 2.846, "median_bond_angstrom": 1.438}}, "largest_force_left_ev_angstrom": 0.03, "structure_from_learned_potential": {"lattice_angstrom": [[11.777, 0.0, 0.0], [0.0, 11.777, 0.0], [0.0, 0.0, 11.777]], "sites_fractional": [["O", 0.0318, 0.9213, 0.6841], ["O", 0.4001, 0.5305, 0.8292], ["Al", 0.6677, 0.7634, 0.3891], ["N", 0.2134, 0.9164, 0.4285], ["N", 0.8089, 0.7298, 0.116], ["B", 0.7579, 0.7494, 0.2183], ["O", 0.6392, 0.7106, 0.248], ["Al", 0.1034, 0.4964, 0.267], ["Al", 0.9449, 0.6121, 0.8379], ["N", 0.8686, 0.4439, 0.0575], ["N", 0.9634, 0.4602, 0.8245], ["Al", 0.2964, 0.426, 0.5002], ["Al", 0.2372, 0.0629, 0.4766], ["B", 0.2015, 0.793, 0.2098], ["N", 0.1778, 0.4578, 0.778], ["N", 0.6788, 0.3835, 0.1625], ["B", 0.8963, 0.1153, 0.2176], ["Al", 0.8692, 0.3748, 0.9068], ["N", 0.4697, 0.6761, 0.052], ["Al", 0.4788, 0.5392, 0.9569], ["N", 0.11, 0.8456, 0.8545], ["N", 0.6964, 0.8022, 0.6586], ["B", 0.5533, 0.7123, 0.9627], ["N", 0.0902, 0.0577, 0.8666], ["Al", 0.4832, 0.6056, 0.4626], ["N", 0.6225, 0.6643, 0.4958], ["O", 0.4901, 0.0155, 0.9209], ["N", 0.2636, 0.7093, 0.7259], ["N", 0.7464, 0.2763, 0.421], ["Al", 0.8887, 0.813, 0.0075], ["O", 0.2174, 0.4835, 0.371], ["B", 0.3846, 0.9727, 0.6612], ["O", 0.6235, 0.8979, 0.4572], ["Al", 0.8501, 0.3559, 0.5056], ["N", 0.853, 0.2177, 0.1963], ["N", 0.5374, 0.4017, 0.9959], ["Al", 0.9973, 0.9874, 0.5529], ["B", 0.5137, 0.1588, 0.2086], ["Al", 0.1107, 0.7501, 0.9832], ["Al", 0.9593, 0.2948, 0.1051], ["O", 0.5472, 0.3182, 0.5799], ["B", 0.0636, 0.9526, 0.9192], ["O", 0.2996, 0.3126, 0.2234], ["Al", 0.7387, 0.1455, 0.506], ["Al", 0.5243, 0.9935, 0.5274], ["N", 0.6092, 0.6214, 0.915], ["B", 0.914, 0.5863, 0.5055], ["Al", 0.516, 0.6263, 0.1959], ["Al", 0.4857, 0.5385, 0.7039], ["O", 0.3564, 0.845, 0.9232], ["Al", 0.2558, 0.5842, 0.8142], ["N", 0.9434, 0.0164, 0.24], ["B", 0.746, 0.2675, 0.724], ["B", 0.775, 0.9739, 0.8868], ["Al", 0.5606, 0.8315, 0.7493], ["O", 0.0567, 0.36, 0.211], ["Al", 0.0828, 0.9489, 0.1569], ["N", 0.9047, 0.2258, 0.9524], ["N", 0.5735, 0.134, 0.5024], ["O", 0.98, 0.2951, 0.5087], ["B", 0.3148, 0.8755, 0.4715], ["B", 0.4609, 0.8983, 0.9503], ["N", 0.0981, 0.8183, 0.2746], ["N", 0.29, 0.9718, 0.7298], ["O", 0.5916, 0.1282, 0.1257], ["N", 0.1151, 0.0951, 0.5785], ["B", 0.0333, 0.8246, 0.7555], ["B", 0.2896, 0.0955, 0.241], ["Al", 0.0545, 0.2017, 0.8951], ["Al", 0.7189, 0.2665, 0.268], ["O", 0.1982, 0.0452, 0.1905], ["N", 0.7844, 0.6061, 0.7905], ["B", 0.1899, 0.359, 0.7086], ["Al", 0.3517, 0.6906, 0.6081], ["N", 0.8001, 0.8646, 0.8813], ["B", 0.6729, 0.5733, 0.828], ["N", 0.3132, 0.7631, 0.2439], ["B", 0.7963, 0.188, 0.9031], ["Al", 0.5887, 0.3419, 0.8608], ["B", 0.3568, 0.7126, 0.3432], ["Al", 0.7372, 0.9094, 0.5563], ["O", 0.5638, 0.2295, 0.2894], ["N", 0.7432, 0.2923, 0.8471], ["N", 0.3894, 0.3468, 0.396], ["N", 0.3949, 0.5364, 0.5708], ["B", 0.2231, 0.5599, 0.0522], ["Al", 0.1459, 0.0276, 0.7238], ["Al", 0.9756, 0.722, 0.3268], ["B", 0.3203, 0.264, 0.3325], ["N", 0.6891, 0.1767, 0.6662], ["N", 0.9608, 0.7326, 0.7367], ["N", 0.1947, 0.8213, 0.0922], ["B", 0.1105, 0.8724, 0.3848], ["Al", 0.2625, 0.84, 0.8054], ["O", 0.5536, 0.82, 0.9053], ["O", 0.9851, 0.6546, 0.4647], ["Al", 0.3507, 0.7907, 0.084], ["N", 0.0017, 0.9232, 0.0224], ["Al", 0.4799, 0.0472, 0.0698], ["N", 0.2211, 0.334, 0.5966], ["N", 0.5143, 0.9729, 0.6938], ["Al", 0.8114, 0.7611, 0.7599], ["B", 0.7706, 0.4181, 0.1088], ["N", 0.005, 0.8858, 0.4401], ["N", 0.6229, 0.478, 0.7579], ["N", 0.4239, 0.6075, 0.3218], ["N", 0.9916, 0.5958, 0.2383], ["O", 0.4627, 0.8989, 0.0756], ["B", 0.5918, 0.2143, 0.5991], ["N", 0.2302, 0.4936, 0.1448], ["Al", 0.5238, 0.272, 0.4338], ["N", 0.402, 0.1091, 0.1883], ["O", 0.5158, 0.2235, 0.8183], ["B", 0.5665, 0.4107, 0.1099], ["Al", 0.1838, 0.3375, 0.1326], ["N", 0.3742, 0.9711, 0.5334], ["N", 0.2156, 0.6243, 0.9617], ["N", 0.5118, 0.7027, 0.6759], ["Al", 0.3499, 0.4627, 0.2724], ["B", 0.6125, 0.7153, 0.6041], ["B", 0.0674, 0.4094, 0.7948], ["N", 0.3604, 0.7577, 0.4612], ["N", 0.8101, 0.7963, 0.3249], ["N", 0.0866, 0.2867, 0.759], ["N", 0.9724, 0.6758, 0.9772], ["O", 0.8031, 0.3451, 0.6589], ["O", 0.1026, 0.2734, 0.0252], ["O", 0.4953, 0.4714, 0.1848], ["N", 0.8384, 0.5119, 0.5393], ["Al", 0.9151, 0.6076, 0.1057], ["N", 0.2812, 0.1529, 0.3559], ["Al", 0.7693, 0.4932, 0.6788], ["Al", 0.5711, 0.0895, 0.8069], ["Al", 0.0879, 0.2493, 0.5936], ["N", 0.7357, 0.0814, 0.8844], ["Al", 0.8858, 0.9364, 0.359], ["N", 0.8338, 0.0152, 0.5046]]}, "structure_after_r2scan": {"lattice_angstrom": [[11.515, -0.407, -0.31], [-0.407, 11.943, 0.157], [-0.31, 0.157, 11.622]], "sites_fractional": [["O", 0.0199, 0.9452, 0.6856], ["O", 0.3871, 0.5386, 0.8286], ["Al", 0.6848, 0.751, 0.3834], ["N", 0.2366, 0.9207, 0.4327], ["N", 0.8143, 0.7282, 0.1059], ["B", 0.7701, 0.737, 0.2122], ["O", 0.6542, 0.6877, 0.2436], ["Al", 0.1072, 0.4963, 0.2569], ["Al", 0.9321, 0.6328, 0.8249], ["N", 0.8625, 0.4483, 0.0489], ["N", 0.9247, 0.4779, 0.8014], ["Al", 0.2915, 0.4323, 0.5027], ["Al", 0.2447, 0.0555, 0.5156], ["B", 0.1982, 0.7934, 0.2061], ["N", 0.1471, 0.4858, 0.7746], ["N", 0.6756, 0.3656, 0.1542], ["B", 0.8948, 0.1066, 0.2149], ["Al", 0.8578, 0.3783, 0.9033], ["N", 0.4676, 0.6635, 0.0497], ["Al", 0.4774, 0.536, 0.9559], ["N", 0.1213, 0.8681, 0.8452], ["N", 0.6902, 0.8355, 0.6373], ["B", 0.5551, 0.7116, 0.9675], ["N", 0.1019, 0.0787, 0.8653], ["Al", 0.4792, 0.6164, 0.4665], ["N", 0.6274, 0.6683, 0.502], ["O", 0.5018, 0.0138, 0.9777], ["N", 0.2668, 0.7269, 0.7213], ["N", 0.7161, 0.2913, 0.415], ["Al", 0.8877, 0.8177, 0.9962], ["O", 0.2202, 0.478, 0.3647], ["B", 0.4084, 0.9721, 0.6538], ["O", 0.626, 0.8834, 0.3946], ["Al", 0.8232, 0.3737, 0.5064], ["N", 0.8493, 0.2074, 0.204], ["N", 0.5269, 0.3984, 0.9921], ["Al", 0.9946, 0.9988, 0.5446], ["B", 0.5201, 0.1293, 0.2628], ["Al", 0.113, 0.7706, 0.9764], ["Al", 0.9557, 0.2849, 0.1061], ["O", 0.5289, 0.226, 0.5765], ["B", 0.0737, 0.9696, 0.9132], ["O", 0.3008, 0.299, 0.2386], ["Al", 0.7867, 0.1603, 0.5015], ["Al", 0.5111, 0.9772, 0.4202], ["N", 0.6097, 0.6261, 0.918], ["B", 0.9365, 0.5942, 0.5087], ["Al", 0.5201, 0.6144, 0.194], ["Al", 0.4831, 0.5518, 0.7107], ["O", 0.3567, 0.8563, 0.9223], ["Al", 0.2493, 0.6044, 0.8156], ["N", 0.947, 0.0118, 0.2241], ["B", 0.7347, 0.2676, 0.7108], ["B", 0.7688, 0.9807, 0.8835], ["Al", 0.5694, 0.8444, 0.7529], ["O", 0.0553, 0.3569, 0.2115], ["Al", 0.0906, 0.951, 0.1549], ["N", 0.8986, 0.2326, 0.9533], ["N", 0.62, 0.0712, 0.4931], ["O", 0.9222, 0.265, 0.5233], ["B", 0.3318, 0.8605, 0.4696], ["B", 0.4668, 0.8925, 0.9708], ["N", 0.103, 0.8256, 0.2748], ["N", 0.2869, 0.992, 0.6803], ["O", 0.6106, 0.1017, 0.1947], ["N", 0.1109, 0.1135, 0.5773], ["B", 0.0338, 0.8448, 0.7474], ["B", 0.2993, 0.0695, 0.2906], ["Al", 0.0485, 0.2123, 0.8944], ["Al", 0.7068, 0.2494, 0.2594], ["O", 0.2118, 0.0461, 0.2128], ["N", 0.7707, 0.6365, 0.7752], ["B", 0.1572, 0.3874, 0.7054], ["Al", 0.3549, 0.6971, 0.6082], ["N", 0.7959, 0.8764, 0.8676], ["B", 0.6675, 0.588, 0.826], ["N", 0.293, 0.7268, 0.2308], ["B", 0.7855, 0.1903, 0.9007], ["Al", 0.5796, 0.343, 0.8573], ["B", 0.3484, 0.6912, 0.3325], ["Al", 0.7074, 0.949, 0.5234], ["O", 0.5336, 0.2345, 0.2974], ["N", 0.7333, 0.2879, 0.837], ["N", 0.3964, 0.3551, 0.4146], ["N", 0.39, 0.5431, 0.5763], ["B", 0.2253, 0.5634, 0.0535], ["Al", 0.1483, 0.0463, 0.7229], ["Al", 0.9854, 0.7172, 0.318], ["B", 0.3297, 0.2598, 0.3553], ["N", 0.722, 0.1647, 0.6525], ["N", 0.9603, 0.7506, 0.7233], ["N", 0.1984, 0.8398, 0.0923], ["B", 0.1238, 0.8804, 0.3868], ["Al", 0.2728, 0.8616, 0.7878], ["O", 0.5563, 0.8226, 0.9195], ["O", 0.0126, 0.6578, 0.4612], ["Al", 0.3373, 0.763, 0.0734], ["N", 0.0076, 0.931, 0.0101], ["Al", 0.5018, 0.0017, 0.1319], ["N", 0.1863, 0.3619, 0.5944], ["N", 0.5042, 0.9776, 0.7394], ["Al", 0.8098, 0.7875, 0.736], ["B", 0.767, 0.4113, 0.1023], ["N", 0.0235, 0.8988, 0.4419], ["N", 0.6178, 0.483, 0.7647], ["N", 0.4283, 0.5997, 0.3186], ["N", 0.9979, 0.5943, 0.2297], ["O", 0.4652, 0.8647, 0.0984], ["B", 0.612, 0.1493, 0.5851], ["N", 0.2356, 0.484, 0.1362], ["Al", 0.5425, 0.2893, 0.4415], ["N", 0.43, 0.0376, 0.2718], ["O", 0.5058, 0.2165, 0.8328], ["B", 0.5607, 0.4022, 0.1081], ["Al", 0.1858, 0.331, 0.142], ["N", 0.4231, 0.9241, 0.5391], ["N", 0.2226, 0.645, 0.9724], ["N", 0.5173, 0.7113, 0.6792], ["Al", 0.3572, 0.453, 0.2789], ["B", 0.6137, 0.733, 0.601], ["B", 0.034, 0.4305, 0.7833], ["N", 0.3574, 0.7415, 0.4485], ["N", 0.8303, 0.7821, 0.3191], ["N", 0.0553, 0.3084, 0.7568], ["N", 0.9733, 0.6865, 0.9663], ["O", 0.7566, 0.3629, 0.6446], ["O", 0.1027, 0.2686, 0.0308], ["O", 0.5005, 0.4609, 0.1882], ["N", 0.8545, 0.5216, 0.5456], ["Al", 0.9152, 0.6103, 0.0939], ["N", 0.3015, 0.1469, 0.3902], ["Al", 0.7775, 0.5053, 0.6893], ["Al", 0.5501, 0.0842, 0.8463], ["Al", 0.0633, 0.2543, 0.5936], ["N", 0.7244, 0.0813, 0.8945], ["Al", 0.8976, 0.9313, 0.3518], ["N", 0.8462, 0.0196, 0.4775]]}, "run_times": ["r²SCAN and HSE06 on the channel's crystal in our DFT code (8 atoms): 26 s on 16 vCPUs (Intel Xeon).", "melt, quench and vibrations of the glass with PET-MAD, 6 runs (137 atoms): 3,500 to 3,659 s each on 4 vCPUs (AMD EPYC).", "r²SCAN relaxation of the glass in our DFT code, 6 runs (137 atoms): 143 to 413 s each on 16 vCPUs (AMD EPYC, Intel Xeon).", "levels of the glass in our DFT code, once with HSE06 and twice with dielectric-dependent PBE0, 6 runs (137 atoms): 150 to 351 s each on 16 vCPUs (AMD EPYC, Intel Xeon).", "melt and quench of the insulator on the channel with PET-MAD, 10 runs (258 atoms): 602 to 1,133 s each on 16 vCPUs (AMD EPYC, Intel Xeon).", "r²SCAN relaxation of the stack in our DFT code, 10 runs (258 atoms): 82 to 277 s each on 16 vCPUs (AMD EPYC, Intel Xeon)."]}